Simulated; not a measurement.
{"formula": "In3(BF4)F2", "space_group": "Cmcm", "property": "band gap", "method": {"name": "HSE06, without phonons or spin–orbit coupling, but for the values that name the coupling", "program": "dft", "known_error": "In our tests on 31 oxides and halides of Zn, Cd, Ga, In, Ge, Sn or Sb, HSE06's gap was nearly always narrower than the measured one, by 0.55 eV on average."}, "notes": ["HSE06's band edges were sought on its k-mesh, at points where the ground state's bands lie at or near their edges, and where its own levels pointed to a narrower gap. So a place that symmetry doesn't fix is usually taken from those bands, and is only rough.", "Coordinates of k are in the reciprocal axes of the conventional cell."], "structure": {"cell": {"a": 8.634, "b": 15.409, "c": 5.598}, "sites": [["In", "4c", 0, 0.0933, 0.25], ["In", "8g", 0.2529, 0.8801, 0.25], ["B", "4c", 0, 0.6374, 0.25], ["F", "8e", 0.1577, 0, 0], ["F", "8f", 0, 0.4159, 0.5444], ["F", "8g", 0.1334, 0.688, 0.25]], "relaxed_in": "r²SCAN+rVV10", "starting_structure": "a calculated one from the Alexandria database"}, "values": {"band_gap_eV": 2.57, "gap_type": "indirect", "valence_top_at": "near k = (0.33, 1, 0)", "conduction_bottom_at": "near k = (0, 0, 0.28)", "least_direct_gap_eV": 3.04, "least_direct_gap_at": "near k = (0, 0, 0.22)", "band_gap_with_spin_orbit_eV": 2.55}, "ground_state": {"method": "r²SCAN+rVV10", "program": "dft", "energy_above_hull_meV_per_atom": 74, "band_gap_eV": 2.15, "magnetic_order": "none"}, "notes_on_the_results": {"notes": ["The gap with spin–orbit coupling is HSE06's, less the 0.02 eV that the coupling takes from the gap in r²SCAN on this structure."]}, "run_times": {"this_property": ["HSE06 single point with band energies (20 atoms, 32 k-points, bands at 4 k-points): 23 s on 16 vCPUs (AMD EPYC).", "r²SCAN single point, 2 runs (20 atoms): 10 s (24 k-points) and 23 s (120 k-points) on 4 vCPUs (AMD EPYC).", "r²SCAN single point with band energies, 2 runs (20 atoms, 24 k-points): 7 s (bands at 27 k-points) and 12 s (bands at 47 k-points) on 16 vCPUs (AMD EPYC).", "r²SCAN single point with band energies (20 atoms, 24 k-points, bands at 17 k-points): 15 s on 4 vCPUs (AMD EPYC).", "r²SCAN+SOC single point with band energies (20 atoms, 24 k-points, with a search for the band edges over many further k-points): 17 s on 16 vCPUs (AMD EPYC).", "Together these used 19 vCPU-minutes.", "Of these, the runs added for a study of the band edges with spin–orbit coupling (methods run: r²SCAN, r²SCAN+SOC) used 13 vCPU-minutes.", "A calculation may also rest on runs that weren't added for it."]}}